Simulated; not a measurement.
{"formula": "FeO", "space_group": "P2_1/m", "property": "sound speeds, the Debye temperature, and rough estimates of the thermal conductivity", "method": {"name": "Christoffel's equation for sound, starting from the crystal as relaxed in rev-vdW-DF2", "program": "VASP 6.6.1", "in_general": "The elastic constants, from strained cells in the ground state's own method, give the speeds and the Debye temperature. Cahill's model gives the conductivity of a glass, and Slack's formula a rough one for the crystal, with no scattering calculated and the anharmonicity guessed from Poisson's ratio. In our test on 51 measured crystals, with r²SCAN's elastic constants, Slack's was typically off by a factor of 2.6, either way. The ground state's own program gives the stresses. Our own scripts fit the elastic constants to them, and apply the published formulas.", "caveats": ["The ground state's runs didn't search the filling of the open d or f shell, so a state of lower energy, perhaps with a gap, may have been missed.", "Real wüstite lacks some of its Fe. This is ideal FeO, starting from the slightly rhombohedral cell that was measured at 10 K."]}, "structure": {"cell": {"a": 2.963, "b": 2.962, "c": 4.38, "beta": 90.39}, "sites": [["Fe", "2e", 0.2472, 0.25, 0.2176], ["O", "2e", 0.252, 0.25, 0.7241]], "relaxed_in": "rev-vdW-DF2", "starting_structure": "a measured one from the Crystallography Open Database"}, "values": {"longitudinal_sound_speed_of_a_polycrystal_in_km/s": null, "shear_sound_speed_of_a_polycrystal_in_km/s": null, "Debye_mean_of_the_sound_speeds_in_km/s": null, "highest_sound_speed_in_any_direction_in_km/s": null, "lowest_sound_speed_in_any_direction_in_km/s": null, "acoustic_impedance_of_a_polycrystal_in_MRayl": null, "Debye_temperature_from_the_elastic_constants_in_K": null, "least_lattice_thermal_conductivity_at_300_K_by_Cahill's_model_in_W/(m_K)": null, "lattice_thermal_conductivity_at_300_K_by_Slack's_formula_in_W/(m_K)": null}, "notes_on_the_results": {"notes": ["Sound, from the elastic constants by VASP's rev-vdW-DF2: not settled, since a strained cell's calculation failed."]}, "run_times": {"this_calculation": ["The learned potential PET-OMat, finite-difference Hessian to precondition DFT's relaxation, 5 runs (8 atoms): 10 to 11 s each on 4 vCPUs (AMD EPYC), summing to 51 s.", "VASP, rev-vdW-DF2 relaxation in a fixed cell for the elastic constants, 4 runs (8 atoms, 3,872 k-points, spin-polarised): from 2.6 h to 4.3 h (both of those: 5 steps) on 16 vCPUs (AMD EPYC), summing to 13 h.", "VASP, rev-vdW-DF2 relaxation in a fixed cell for the elastic constants, unfinished (8 atoms, 3,872 k-points, spin-polarised): 6.0 h on 16 vCPUs (AMD EPYC).", "Together these used 310 vCPU-hours."]}}